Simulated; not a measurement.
{"material": "amorphous La₄₃Zr₃₈Hf₁₉ oxide", "family": "amorphous high-κ oxides", "design": {"base": "La", "second": "Zr", "second_percent": 38, "third": "Hf", "third_percent": 19, "fourth": null, "fourth_percent": 0, "nitrogen": 0}, "nominal_atomic_percent": {"Hf": 6.82, "La": 15.44, "O": 64.09, "Zr": 13.64}, "method": "One cell of this glass, which learned potentials quenched from the melt and DFT then relaxed. One cell's values scatter about the glass's. Springs kept the hot anions from pairing. So fast a quench leaves more disorder than a real glass has, and the composition may really crystallise or unmix. VASP then calculated the cells in r²SCAN+rVV10 at one k-point, without spin. A cell counts as relaxed if no force is over 0.15 eV/Å. A learned potential proposes how the ions follow a strain or a field, and directions in which it slides are pinned. That can leave one cell's modulus a fifth too high. The moduli are Voigt's averages, an upper bound. Neighbours are counted within 1.32 times the cation's usual distance to its three nearest anions, and their means are over the cations. The mean bond length averages each kind of bond's median. The formation energy is from the elements' crystals and molecules, whose runs had their own cutoff and k-meshes, with no correction. The electrons' responses are plain r²SCAN's. The spectrum is of independent electrons on a finer mesh, with the empty bands raised by HSE06's shift. Tauc's line is fitted where α is 30,000 to 200,000 per cm, and no gap is given where it ends well below the cells' lowest transitions. The index is at 633 nm, from ε∞ in a finite field, with that spectrum's dispersion.", "check_against_measurements": {"summary": "Against measurements on dense films and bulk glasses of oxides and oxynitrides, this method's mean error, and its root-mean-square error in a change, were: density 1% low and 5% (45 cases); Young's modulus 18% low and 21% (29 cases); index 1% high and 3% (34 cases); dielectric constant κ 3% low and 37% (76 cases); Tauc gap 13% low and 23% (31 cases, and 1 with no value). Over amorphous materials of all sorts, they were 1% high and 2% for 50 bond lengths, and 1% high and 13% for 53 coordination numbers. No formation energy or thermal conductivity was compared.", "properties": {"density": {"bar": "met", "least_change_taken_as_resolved": "12%"}, "Young's modulus": {"bar": "missed, with an error in a change of 21% (23% among films), against a bar of 11% and 64% for predicting no change", "least_change_taken_as_resolved": "26%"}, "refractive index": {"bar": "missed, with an error in a change of 4.1% among films, against a bar of 3.5% and 19% for predicting no change", "least_change_taken_as_resolved": "7%"}, "dielectric constant κ": {"bar": "missed, with an error in a change of 37% (45% among films), against a bar of 15% and 90% for predicting no change", "least_change_taken_as_resolved": "57%"}, "Tauc gap": {"bar": "missed, with an error in a change of 23%, against a bar of 9% and 39% for predicting no change", "least_change_taken_as_resolved": "26%"}, "mean bond length": {"bar": "missed, with an error in a change of 2.7% among films, against a bar of 2% and 22% for predicting no change", "least_change_taken_as_resolved": "4%"}, "mean coordination number": {"bar": "missed, with an error in a change of 13% (15% among films), against a bar of 10% and 69% for predicting no change", "least_change_taken_as_resolved": "17%"}}}, "known_limit": "In the comparison with measurements, five of nine films with much La or Zr had a calculated κ of 1.6 to 1.8 times the measured one, though two of LaLuO₃ had a third too little. So a rise in κ that comes from adding either may not be real.", "doubts": [], "atoms_in_the_cell": {"Hf": 7, "La": 16, "O": 66, "Zr": 14}, "density_g_per_cm3": 6.337, "youngs_modulus_gpa": 102.027, "mean_coordination": 6.541, "mean_bond_length_angstrom": 2.294, "formation_energy_ev_per_atom": -3.716, "static_dielectric_constant": 21.808, "refractive_index": 2.078, "tauc_gap_ev": 5.183, "bulk_modulus_gpa": 99.646, "shear_modulus_gpa": 38.375, "electronic_dielectric_constant": 4.183, "hse06_gap_between_levels_at_gamma_ev": 5.006, "failures": [], "structure_from_the_learned_potential": {"cubic_cell_side_angstrom": 11.519, "positions_angstrom": {"Hf": [[10.08, 9.35, 0.018], [4.456, 9.878, 0.57], [7.272, 7.727, 10.635], [10.986, 4.108, 3.736], [11.35, 9.979, 2.801], [7.658, 1.998, 3.655], [3.321, 2.993, 9.285]], "La": [[10.842, 3.607, 7.913], [4.867, 10.056, 8.849], [4.612, 6.341, 0.933], [5.191, 9.175, 3.978], [1.528, 7.914, 0.987], [9.797, 5.924, 0.989], [1.784, 9.847, 5.513], [2.832, 1.243, 3.186], [5.303, 1.601, 0.544], [8.056, 5.082, 5.644], [9.735, 1.963, 0.171], [10.487, 7.298, 8.342], [7.307, 1.557, 8.698], [8.534, 10.332, 5.79], [10.704, 7.307, 4.821], [4.994, 1.134, 5.78]], "O": [[8.544, 7.75, 6.385], [5.426, 8.297, 11.215], [7.09, 8.73, 8.89], [6.659, 5.871, 9.469], [9.832, 1.927, 9.264], [10.034, 5.489, 6.724], [9.738, 2.421, 4.188], [8.006, 9.185, 0.44], [6.226, 9.487, 6.149], [7.334, 0.883, 5.215], [0.871, 1.981, 0.452], [3.832, 10.932, 4.624], [1.256, 8.482, 3.414], [2.064, 1.453, 5.658], [3.869, 3.102, 4.663], [3.841, 8.422, 1.943], [4.218, 3.096, 7.333], [4.672, 7.771, 7.887], [0.309, 3.465, 5.69], [0.791, 10.389, 0.999], [7.297, 6.196, 0.501], [11.16, 9.638, 8.001], [1.664, 3.156, 8.099], [3.332, 1.335, 10.283], [7.357, 2.234, 10.932], [8.547, 11.24, 7.953], [3.456, 8.001, 5.188], [2.909, 9.884, 10.607], [11.412, 5.368, 9.166], [2.449, 5.766, 2.044], [10.87, 3.941, 1.731], [7.148, 3.638, 7.5], [0.191, 8.573, 10.551], [1.566, 7.39, 8.642], [10.833, 0.814, 6.695], [9.014, 4.207, 11.156], [10.653, 8.189, 1.698], [9.792, 10.689, 1.772], [9.334, 7.599, 10.488], [1.017, 7.683, 6.14], [5.305, 3.519, 9.797], [2.504, 4.014, 10.836], [10.508, 9.652, 4.635], [5.695, 10.533, 2.029], [7.636, 9.653, 3.658], [0.664, 5.711, 3.955], [9.493, 5.51, 3.668], [1.084, 2.862, 3.248], [6.943, 3.829, 3.989], [2.74, 9.606, 7.615], [0.886, 11.451, 9.526], [5.85, 4.032, 1.14], [2.957, 6.92, 11.006], [3.407, 5.341, 8.492], [3.362, 0.088, 1.173], [0.62, 5.655, 0.229], [7.949, 1.094, 1.898], [3.434, 3.123, 1.843], [9.844, 11.098, 10.593], [4.601, 5.851, 3.416], [5.575, 11.099, 10.864], [2.738, 5.474, 5.77], [0.762, 11.515, 3.781], [5.597, 1.779, 3.119], [6.1, 5.967, 6.492], [5.461, 0.482, 7.849]], "Zr": [[1.411, 9.474, 9.151], [1.502, 3.928, 1.244], [7.036, 4.35, 11.002], [1.764, 5.734, 9.952], [2.568, 6.525, 3.968], [2.925, 7.122, 7.128], [6.62, 7.859, 7.171], [2.454, 3.468, 6.175], [5.009, 3.87, 3.147], [1.797, 0.326, 11.335], [0.086, 1.488, 5.059], [7.729, 10.521, 1.938], [10.405, 11.513, 8.65], [5.522, 4.779, 8.065]]}}, "structure_relaxed_by_dft": {"cubic_cell_side_angstrom": 11.501, "positions_angstrom": {"Hf": [[10.081, 9.346, 0.03], [4.432, 9.855, 0.579], [7.264, 7.716, 10.621], [10.965, 4.116, 3.727], [11.339, 9.98, 2.792], [7.644, 1.982, 3.646], [3.327, 2.998, 9.275]], "La": [[10.822, 3.611, 7.915], [4.881, 10.012, 8.841], [4.612, 6.326, 0.924], [5.164, 9.176, 3.973], [1.516, 7.88, 0.995], [9.774, 5.916, 0.986], [1.758, 9.846, 5.527], [2.824, 1.234, 3.183], [5.299, 1.584, 0.55], [8.035, 5.035, 5.633], [9.72, 1.949, 0.171], [10.446, 7.294, 8.325], [7.298, 1.552, 8.677], [8.524, 10.306, 5.798], [10.678, 7.312, 4.793], [4.993, 1.139, 5.788]], "O": [[8.565, 7.781, 6.395], [5.414, 8.28, 11.19], [7.084, 8.723, 8.88], [6.686, 5.869, 9.44], [9.831, 1.926, 9.238], [10.009, 5.468, 6.703], [9.7, 2.442, 4.198], [7.998, 9.179, 0.427], [6.205, 9.472, 6.156], [7.333, 0.867, 5.213], [0.843, 1.975, 0.433], [3.811, 10.934, 4.632], [1.258, 8.501, 3.408], [2.039, 1.455, 5.662], [3.867, 3.105, 4.666], [3.835, 8.4, 1.953], [4.205, 3.094, 7.327], [4.698, 7.682, 7.905], [0.304, 3.47, 5.668], [0.744, 10.354, 0.956], [7.273, 6.192, 0.499], [11.175, 9.621, 7.967], [1.658, 3.184, 8.104], [3.333, 1.345, 10.292], [7.332, 2.22, 10.906], [8.549, 11.209, 7.955], [3.46, 8.002, 5.185], [2.902, 9.855, 10.597], [11.355, 5.369, 9.173], [2.446, 5.746, 2.038], [10.848, 3.926, 1.729], [7.116, 3.624, 7.47], [0.193, 8.53, 10.53], [1.541, 7.358, 8.611], [10.804, 0.798, 6.679], [8.999, 4.185, 11.146], [10.624, 8.175, 1.711], [9.771, 10.677, 1.77], [9.324, 7.593, 10.479], [1.017, 7.659, 6.105], [5.297, 3.548, 9.783], [2.514, 4.017, 10.834], [10.515, 9.679, 4.639], [5.676, 10.536, 2.027], [7.615, 9.588, 3.644], [0.668, 5.716, 3.929], [9.475, 5.516, 3.649], [1.092, 2.881, 3.238], [6.944, 3.82, 3.958], [2.763, 9.516, 7.616], [0.912, 11.428, 9.486], [5.858, 4.032, 1.138], [2.943, 6.915, 10.975], [3.398, 5.322, 8.48], [3.328, 0.067, 1.183], [0.61, 5.649, 0.231], [7.962, 1.085, 1.893], [3.449, 3.118, 1.842], [9.859, 11.09, 10.582], [4.596, 5.846, 3.401], [5.563, 11.059, 10.856], [2.738, 5.473, 5.754], [0.751, 0.034, 3.743], [5.597, 1.77, 3.118], [6.11, 5.962, 6.452], [5.429, 0.482, 7.859]], "Zr": [[1.415, 9.435, 9.146], [1.507, 3.926, 1.246], [7.023, 4.34, 10.977], [1.739, 5.72, 9.934], [2.568, 6.537, 3.96], [2.924, 7.116, 7.118], [6.632, 7.843, 7.159], [2.446, 3.464, 6.166], [5.001, 3.861, 3.147], [1.787, 0.328, 11.304], [0.065, 1.496, 5.044], [7.711, 10.49, 1.931], [10.412, 11.496, 8.626], [5.501, 4.812, 8.045]]}}, "run_times": ["melt and quench on the learned potential PET-MAD-S 1.6 (with VASP's single points, to correct its pressure), 6 runs (103 atoms): 6,460 to 9,721 s each on 4 vCPUs (AMD EPYC).", "r²SCAN+rVV10 relaxation in VASP, 6 runs (103 atoms): 462 to 1,492 s each on 16 vCPUs (AMD EPYC, Intel Xeon).", "r²SCAN response to a field in VASP, 4 runs (103 atoms): 4,055 to 5,670 s each on 16 vCPUs (AMD EPYC, Intel Xeon).", "r²SCAN+rVV10 force constants in VASP, 4 runs (103 atoms): 994 to 3,638 s each on 16 vCPUs (AMD EPYC, Intel Xeon).", "r²SCAN+rVV10 elastic constants in VASP, 6 runs (103 atoms): 1,569 to 6,300 s each on 16 vCPUs (AMD EPYC, Intel Xeon).", "HSE06 levels in VASP, 4 runs (103 atoms): 456 to 866 s each on 16 vCPUs (AMD EPYC, Intel Xeon).", "r²SCAN optical spectrum in VASP, 4 runs (103 atoms): 1,088 to 2,100 s each on 16 vCPUs (AMD EPYC).", "a step, with no result: 3,537 s on 16 vCPUs (Intel Xeon)."]}